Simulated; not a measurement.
{"formula": "CaAgAlF6", "space_group": "P-31c", "property": "relaxed structure and formation energy", "method": {"name": "r²SCAN", "program": "dft", "known_error": "On oxides and halides in our tests, it missed measured formation enthalpies by 0.07 eV per atom and volumes by 1% on average. Its competing phases and elements may have used any of our builds. Put on one zero, their energies agreed within 0.13 meV per atom in nine of ten, but about one magnetic run in fifty ended in another state."}, "notes": ["A learned potential took the relaxation's first steps, and DFT finished it. No distortion of lower symmetry was looked for, except any that an order of spins or orbitals brings, so the crystal may be unstable against one.", "The hull is built from a list of measured and predicted phases of these elements, in the same method. Most of those were relaxed by a learned potential and then loosely by DFT, which in a few left the potential's cell as it was.", "In our tests the cohesive energies of 22 transition metals missed by 0.4 eV per atom on average, and a compound carries its elements' errors in proportion.", "The formation energy is relative to fcc Ag, fcc Ca, fcc Al and F₂ molecules.", "Our list of phases has no other structure of this formula, so none was compared.", "r²SCAN puts Cu's and Ag's filled d levels too high, so such a compound's gap is typically 1 to 2 eV too narrow, and can close."], "values": {"formation_energy_eV_per_atom": -3.358, "energy_above_hull_meV_per_atom": 48, "cohesive_energy_eV_per_atom": 4.89, "band_gap_eV": 3.63, "gap_is_direct": true, "least_direct_gap_eV": 3.63, "density_g_per_cm3": 4.0, "volume_Å3_per_atom": 13.32, "magnetic_order": "none", "dimensions_of_bonding": 3, "is_polar": false, "nearest_neighbours_Å": {"Al–F": 1.82, "Ca–F": 2.29, "Ag–F": 2.41}, "neighbours": {"Ag": "6 F at 2.41 Å", "Ca": "6 F at 2.29 Å [CaF₆ octahedron, angles 85 to 95°]", "Al": "6 F at 1.82 Å [AlF₆ octahedron, angles 85 to 97°]", "F": "1 Al at 1.82 Å, 1 Ca at 2.29 Å and 1 Ag at 2.41 Å"}, "shortest_distances_of_other_pairs_Å": {"Ag–Al": 3.2, "Ag–Ca": 3.91, "Ca–Al": 3.91}, "lowest_mixture_of_other_formulas": [{"formula": "Ag2AlF5", "space_group": "Immm", "share_of_atoms": 0.444, "formation_energy_eV_per_atom": -2.545, "structure_is_from": "Alexandria"}, {"formula": "CaF2", "space_group": "Fm-3m", "share_of_atoms": 0.333, "formation_energy_eV_per_atom": -4.245, "structure_is_from": "the Materials Project"}, {"formula": "AlF3", "space_group": "R-3c", "share_of_atoms": 0.222, "formation_energy_eV_per_atom": -3.87, "structure_is_from": "the Materials Project"}], "energy_above_that_mixture_meV_per_atom": 48}, "structure": {"cell": {"a": 5.544, "c": 9.011}, "sites": [["Ag", "2c", "1/3", "2/3", 0.25], ["Ca", "2b", 0, 0, 0], ["Al", "2d", "2/3", "1/3", 0.25], ["F", "12i", 0.0812, 0.3861, 0.6327]], "relaxed_in": "r²SCAN", "before_relaxation": {"source": "a calculated one from the Open Quantum Materials Database", "space_group": "P-31c", "cell": {"a": 5.335, "c": 9.02}, "sites": [["Ag", "2c", "1/3", "2/3", 0.25], ["Ca", "2b", 0, 0, 0], ["Al", "2d", "2/3", "1/3", 0.25], ["F", "12i", 0.0784, 0.3817, 0.6303]]}}, "notes_on_the_results": {"notes": ["Through its 6 F, Ag shares edges with 3 Al, and corners with 6 Ca. Through its 6 F, Ca shares corners with 6 Ag and 6 Al. Through its 6 F, Al shares edges with 3 Ag, and corners with 6 Ca.", "No moments survive from a start with parallel spins.", "The band gap is direct, at Γ."]}, "run_times": {"relaxation_and_ground_state": ["The learned potential PET-MAD, first guess at the structure, which DFT may not use (18 atoms): 11 s on 4 vCPUs (AMD EPYC).", "r²SCAN single point, 2 runs (18 atoms): 11 s (48 k-points, spin-polarised) and 15 s (196 k-points) on 4 vCPUs (AMD EPYC).", "r²SCAN relaxation (18 atoms, 48 k-points, 4 steps): 16 s on 4 vCPUs (AMD EPYC).", "r²SCAN single point with band energies (18 atoms, 48 k-points, bands at 51 k-points): 9 s on 16 vCPUs (AMD EPYC).", "r²SCAN single point with band energies (18 atoms, 48 k-points, bands at 3 k-points): 8 s on 4 vCPUs (AMD EPYC).", "Together these used 6.5 vCPU-minutes."]}}